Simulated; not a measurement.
{"formula": "Tl2ZnI4", "space_group": "P2_1", "property": "band gap under pressure", "method": {"name": "r²SCAN+rVV10, from cells of slightly less and more volume with the shape and atoms relaxed, at 0 K", "program": "dft", "known_error": "In our tests of r²SCAN on nine mostly stiff crystals without moments, the gap's dE/d ln V was on average 1.0 eV from the measured one and its dE/dP 7 meV per GPa, though a soft crystal's error per GPa can be many times that."}, "notes": ["The slopes leave out spin–orbit coupling, which can change them.", "The remaining notes are on the crystal's structure and ground state.", "Without spin–orbit coupling, the gap in r²SCAN+rVV10 of a halide of Tl or Pb is typically about 10% too narrow.", "With spin–orbit coupling a gap in r²SCAN+rVV10 is usually too narrow, so it needn't be nearer the real one than the gap without."], "structure": {"cell": {"a": 7.706, "b": 8.009, "c": 9.214, "beta": 107.61}, "sites": [["Tl", "2a", 0.2321, 0, 0.0566], ["Tl", "2a", 0.2506, 0.9899, 0.5647], ["Zn", "2a", 0.2159, 0.5452, 0.8005], ["I", "2a", 0.0243, 0.2712, 0.7487], ["I", "2a", 0.0345, 0.2799, 0.2679], ["I", "2a", 0.4044, 0.576, 0.0864], ["I", "2a", 0.4123, 0.5689, 0.615]], "relaxed_in": "r²SCAN+rVV10", "starting_structure": "a measured one from the Crystallography Open Database"}, "values": {"gap_slope_with_pressure_meV_per_GPa": -166, "gap_slope_with_log_volume_eV": 2.54, "least_direct_gap_slope_with_log_volume_eV": 3.58, "hydrostatic_bulk_modulus_GPa": 15.4}, "ground_state": {"method": "r²SCAN+rVV10", "program": "dft", "energy_above_hull_meV_per_atom": 1, "band_gap_eV": 3.11, "band_gap_with_spin_orbit_eV": 2.57, "magnetic_order": "none"}, "notes_on_the_results": {"notes": ["With 2% less and more volume (steps of 0.02 in ln V), and the shape and atoms relaxed, the pressure changes by +0.33 and −0.29 GPa, which is a bulk modulus of 15.4 GPa. Each 1% of volume changes a by 0.24%, b by 0.36% and c by 0.42%, and the angles too.", "The r²SCAN+rVV10 gap changes by −56 meV when squeezed and by +46 meV when stretched, so dE/d ln V is 2.54 eV and dE/dP is −165.7 meV per GPa.", "The least direct gap changes by −75 meV when squeezed and by +68 meV when stretched, so its dE/d ln V is 3.58 eV and its dE/dP is −233.2 meV per GPa."]}, "run_times": {"this_property": ["r²SCAN+rVV10 relaxation in a fixed cell, 9 runs (14 atoms, 72 k-points): from 21 s (1 step) to 54 s (5 steps) on 16 vCPUs (AMD EPYC), summing to 5.3 min.", "r²SCAN+rVV10 single point with band energies, 3 runs (14 atoms, 3×3×3 k-mesh, bands at 49 k-points): 20 to 21 s each on 16 vCPUs (AMD EPYC), summing to 61 s.", "Together these used 1.7 vCPU-hours."]}}